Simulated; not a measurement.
{"formula": "SiAsCl", "space_group": "R3m", "property": "effective masses", "method": {"name": "r²SCAN+rVV10 without spin–orbit coupling or phonons, as the bare bands' conductivity masses, averaged over each edge's carriers at 300 K", "program": "The DFT code and BoltzTraP2 26.3.1", "known_error": "In our tests against HSE06 with spin–orbit coupling, r²SCAN's mean masses were 8% off for the electrons of 12 semiconductors and 13% off for the holes of nine, which were mostly too light."}, "notes": ["A carrier's mass is the harmonic mean over directions.", "The distance to the next band is the least at one k-point, among the states within 0.1 eV of the edge.", "Spin–orbit coupling splits a degenerate valence top, and can make the holes' density-of-states mass lighter.", "Coordinates of k are in the reciprocal axes of the conventional cell.", "The remaining notes are on the crystal's structure and ground state.", "The gap in r²SCAN+rVV10 is typically 20 to 30% too narrow, by our tests."], "values": {"electron_mass_mₑ": 0.33, "electron_masses_by_direction_mₑ": {"in the ab plane": 0.25, "along c": 0.95}, "electron_density_of_states_mass_mₑ": 1.7, "effective_density_of_conduction_states_at_300_K_per_cm3": 5.4e+19, "conduction_bottom_at": "near k = (0, 0.46, 1.03)", "distance_to_the_next_conduction_band_eV": 0.46, "hole_mass_mₑ": 0.52, "hole_masses_by_direction_mₑ": {"in the ab plane": 0.35, "along c": 24}, "hole_density_of_states_mass_mₑ": 1.8, "effective_density_of_valence_states_at_300_K_per_cm3": 6.3e+19, "valence_top_at": "Γ", "distance_to_the_next_valence_band_eV": 0.0}, "structure": {"cell": {"a": 3.67, "c": 18.979}, "sites": [["Si", "3a", 0, 0, 0], ["As", "3a", 0, 0, 0.3888], ["Cl", "3a", 0, 0, 0.8919]], "relaxed_in": "r²SCAN+rVV10", "starting_structure": "a calculated one from the Alexandria database"}, "ground_state": {"method": "r²SCAN+rVV10", "program": "dft", "energy_above_hull_meV_per_atom": 39, "magnetic_order": "none"}, "notes_on_the_results": {"notes": ["The conduction band comes within 0.02 eV of its bottom at a point near k = (0, 0.46, 1.03) too.", "Two bands meet at the valence top, to within 5 meV.", "The remaining notes are on the crystal's structure and ground state.", "The crystal's relaxation began in space group Cm with 3 atoms in the primitive cell, and ended within 0.03 Å of the higher symmetry of space group R3m."]}, "run_times": {"this_property": ["r²SCAN+rVV10 single point with band energies, 6 runs (3 atoms, 108 k-points): from 6 s (bands at 1 k-point) to 15 s (bands at 320 k-points) on 4 vCPUs (Intel Xeon), summing to 71 s.", "BoltzTraP2, band interpolation and Boltzmann transport (3 atoms, 3 bands, 722 irreducible k-points): 13 s on 4 vCPUs (AMD EPYC).", "Together these used 5.6 vCPU-minutes."]}}